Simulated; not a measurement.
{"property": "adsorption energy", "adsorbate": "GeH4", "adsorbate_name": "germane", "adsorbate_formula": "H4Ge", "surface": "bare MgO(100)", "series": ["Adsorption of the hydrides of Ge, As, Se and Br on bare MgO(100), changing the element", "Adsorption of the compounds MH4 on bare MgO(100), changing the central atom M", "Adsorption of GeH4 on bare oxides, changing the oxide"], "definition": "The energy of the slab with one adsorbate, less those of the relaxed clean slab and the free adsorbate, so that a negative one means binding. It has no zero-point, thermal or spin–orbit term.", "method": "Plane-wave PAW DFT in our DFT code, with a dipole correction and Gaussian smearing of 0.01 eV, extrapolated to none. r²SCAN+rVV10 relaxed the slabs at a cutoff of 570 eV with the Γ point. rev-vdW-DF2, RPBE-D3, HSE06-D3 and ωB97M-V are self-consistent single points on those structures, at 510 eV (570 for ωB97M-V). D3 is the dftd3 library's, with zero damping for RPBE and Becke–Johnson damping for HSE06. VASP 6.6.1 repeated the main single points at 600 eV, from two starts of the spins and with a free moment. The free adsorbate is in a box, at Γ. Our DFT code's cutoffs are the middle of a smooth edge, and its single points have its search for lower electronic states. The slab's runs have no spin, and that with the adsorbate was tested for a magnetic state.", "slab": "The slab was cut from the bulk crystal, with 3 planes, of which the lowest is held. Its back is bare and relaxed. Its cell has 48 Mg and 48 O, and one adsorbate on one side, which is 0.71 per nm².", "search": "The learned potential PET-MAD with D3 proposed poses from 80 starts and 48 further moves. DFT took a few steps in 10 trials, and went on to relax 2. The search was for the whole molecule, and didn't look for its reactions, whose products may lie much lower. Starts were put in contact, so a barrier may lie between the gas and a structure here.", "known_errors": "Against 25 measured energies of small molecules on bare MgO, TiO₂ and ZnO, r²SCAN+rVV10 passed our check. It missed them by 0.12 eV on average (20% of their mean), always binding too strongly, and changes between like cases by 0.08 eV (23%). The other methods' errors in the energies were 9% in rev-vdW-DF2, 17% in RPBE-D3, 24% in HSE06-D3 and 19% in ωB97M-V. None of those adsorbates had Ge, so this case counts as unchecked. In 76 adsorptions of molecules on silicon and, less often, its oxide and nitride, mostly weak ones, the mean differences from our values corrected to CCSD(T) were 8% (0.05 eV) for r²SCAN+rVV10, 10% for rev-vdW-DF2, 12% for ωB97M-V, 15% for RPBE-D3 and 17% for HSE06-D3. In 70 random cases, two searches that were at least as thorough as this one differed by over 0.05 eV in five (by up to 1.2 eV, or about 50%), and in a sixth only one of them found a minimum with the molecule whole. So a lower structure is missed in a few per cent or more. In 25 cases, 1.3 to 2 times the area moved the energy by 0.02 eV on average (1%), and 0.19 at most. In 27 cases on nine crystalline faces, a slab half as thick again moved it by 0.01 eV on average (1%) and 0.08 at most, but on rutile TiO₂(110) the thickness moved it by up to 0.3 eV (12%).", "adsorption_energy_eV": {"r²SCAN+rVV10": -0.3, "rev-vdW-DF2": -0.22, "RPBE-D3": -0.43, "HSE06-D3": -0.45, "ωB97M-V": -0.32, "r²SCAN+rVV10 in VASP": -0.31}, "agreement": "The 5 functionals agree on the sign. They span 0.23 eV, or 77% of r²SCAN+rVV10's value.", "in_r²SCAN+rVV10": {"geometry": {"about": "A bond here is a distance within 0.4 Å of the sum of two covalent radii, or 0.3 Å with H.", "binding": "No atom of it is within bonding distance of the surface, and it has no ordinary hydrogen bond.", "pair_that_comes_nearest_to_a_bond_ang": {"adsorbate H to surface Mg": 2.53}, "height_of_its_lowest_Ge_over_the_outermost_Mg_and_O_ang": 3.11, "its_most_changed_bonds_free_and_adsorbed_ang": {"Ge–H": [[1.52, 1.527], [1.519, 1.525], [1.519, 1.525], [1.519, 1.52]]}, "largest_move_in_the_slab_but_for_H_ang": {"Mg": 0.01}, "shortest_distance_to_its_periodic_images_ang": 9.36}, "parts_of_the_energy_eV": {"straining_the_slab": 0.0, "straining_the_adsorbate": 0.0, "joining_the_two_in_those_shapes": -0.3}, "rVV10's_term_within_the_whole_eV": -0.15, "bader_charges_e": {"net_on_the_adsorbate's_atoms": -0.03}, "dipole_of_the_free_adsorbate_debye": 0.0, "shift_of_the_vacuum_level_on_adsorption_eV": -0.03, "vibrations": {"about": "Harmonic and unscaled. The slab is fixed. Modes against the surface are rough, and those under 100 cm⁻¹ aren't listed.", "free_per_cm": [2177, 2176, 2176, 2163, 942, 941, 822, 820, 820], "adsorbed_per_cm": [2164, 2140, 2138, 2130, 938, 931, 824, 823, 802, 305, 243, 114], "change_of_zero_point_energy_on_adsorption_eV": 0.04}, "structure": {"about": "In Å, from the slab's nearest atom, with z along the outward normal.", "cell_ang": [[11.866, 0.0, 0.0], [0.0, 11.866, 0.0], [0.0, 0.0, 21.0]], "adsorbate": ["Ge 1.48 -0.85 3.13", "H 1.48 -2.36 2.94", "H 0.23 -0.23 2.51", "H 2.73 -0.23 2.51", "H 1.48 -0.52 4.62"], "nearest_atoms_of_the_slab": ["Mg 0.00 0.00 0.00", "Mg 2.97 0.00 0.00", "O 1.49 -1.49 0.03", "O -1.48 -1.49 0.03", "O 1.49 1.48 0.03", "O 4.45 -1.49 0.03", "Mg 0.00 -2.97 -0.01", "Mg 2.97 -2.97 -0.01", "O -1.48 1.48 0.04", "O 4.45 1.48 0.04", "O 1.49 -4.45 0.04"]}}, "orbital_levels_from_the_vacuum_eV": {"about": "A thin slab's edges differ from a thick crystal's, and may be those of either face. An empty level within 1.2 eV of the vacuum is left out.", "r²SCAN+rVV10": {"clean_slab_over_the_whole_zone": {"highest_filled": -5.45, "lowest_empty": -1.36}, "free_adsorbate": {"highest_filled": -8.66}, "with_the_adsorbate_on_the_mesh": {"highest_filled": -5.42, "lowest_empty": -1.36, "shares_of_those_on_the_adsorbate": [0.0, 0.15]}}, "HSE06": {"clean_slab_over_the_whole_zone": {"highest_filled": -6.1, "lowest_empty": -1.22}, "free_adsorbate": {"highest_filled": -9.25}, "with_the_adsorbate_on_the_mesh": {"highest_filled": -6.08, "lowest_empty": -1.23, "shares_of_those_on_the_adsorbate": [0.0, 0.19]}}}, "runs_below": "They are those on the slab with its adsorbate, and any that ran out of memory. The references' had like inputs, and are left out with their warnings. The first steps were stopped after six on purpose, which our DFT code can call a failure.", "run_times": ["search for poses with the learned potential PET-MAD-S 1.6.0 and D3 (101 atoms): 939 s on 16 vCPUs (AMD EPYC).", "r²SCAN+rVV10 first steps from several poses in our DFT code, 3 runs (101 atoms): 224 to 289 s each on 8 vCPUs (AMD EPYC, Intel Xeon).", "r²SCAN+rVV10 relaxation in our DFT code (101 atoms): 59 s on 8 vCPUs (AMD EPYC).", "r²SCAN+rVV10 forces at displaced structures, for vibrations, in our DFT code (101 atoms): 1,025 s on 8 vCPUs (Intel Xeon).", "r²SCAN+rVV10 single point in our DFT code (101 atoms): 118 s on 8 vCPUs (AMD EPYC).", "rev-vdW-DF2 and RPBE single points in our DFT code (101 atoms): 21 s on 8 vCPUs (AMD EPYC).", "HSE06 single point in our DFT code (101 atoms): 670 s on 8 vCPUs (Intel Xeon).", "ωB97M-V single point in our DFT code (101 atoms): 583 s on 8 vCPUs (AMD EPYC)."]}